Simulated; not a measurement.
{"series": "The Σ93 (825)[11-2] symmetric tilt boundary in fcc crystals", "what_changes": "the crystal", "about": "These values are gathered from the members' own records, and the series may have further members that aren't given here. A pair of members is compared in the methods that have both. The methods disagree on it if two put it in opposite orders, each by more than any stated margin, and it's otherwise too close to tell if one is within that margin. Signs are counted likewise. A percentage is null where the mean size is within the margin. Agreement between methods doesn't show that they're right.", "quantities": [{"quantity": "the boundary's energy, in J/m²", "methods_and_checks": ["DFT at 0 K in the DFT code, on the lowest form that a search with potentials found, but for any that was set aside. r²SCAN relaxed it, and PBEsol and RPBE are single points, scaled to their own bulk volumes. The parted faces keep the boundary's repeat, with no larger reconstruction, and may keep part of the boundary. This sort missed its lab check, of clean boundaries in metals. The median of three of our higher-energy boundaries stood for a polycrystal. The energies were measured hot, and ours are at 0 K. Works of separation are unchecked."], "members": [{"member": "Al", "r²SCAN": 0.63, "PBEsol": 0.525, "RPBE": 0.465}, {"member": "Cu", "r²SCAN": 0.903, "PBEsol": 0.94, "RPBE": 0.731}, {"member": "Ir", "r²SCAN": 1.845, "PBEsol": 2.023, "RPBE": 1.69}, {"member": "Rh", "r²SCAN": 1.564, "PBEsol": 1.725, "RPBE": 1.403}], "agreement": {"margin": 0.02, "all methods": {"on_each_member's_sign": {"agree": 4, "disagree": 0}, "on_each_pair's_order": {"agree": 6, "disagree": 0}}, "PBEsol against r²SCAN": {"on_each_member's_sign": {"agree": 4, "disagree": 0}, "on_each_pair's_order": {"agree": 6, "disagree": 0}, "mean_difference": 0.0678, "mean_absolute_difference_as_percent_of_the_mean_size": 9.7, "mean_absolute_difference_in_changes_between_members_as_percent_of_their_mean_size": 22.6}, "RPBE against r²SCAN": {"on_each_member's_sign": {"agree": 4, "disagree": 0}, "on_each_pair's_order": {"agree": 6, "disagree": 0}, "mean_difference": -0.163, "mean_absolute_difference_as_percent_of_the_mean_size": 13.2, "mean_absolute_difference_in_changes_between_members_as_percent_of_their_mean_size": 1.3}}}, {"quantity": "the work of separation, in J/m²", "methods_and_checks": ["DFT at 0 K in the DFT code, on the lowest form that a search with potentials found, but for any that was set aside. r²SCAN relaxed it, and PBEsol and RPBE are single points, scaled to their own bulk volumes. The parted faces keep the boundary's repeat, with no larger reconstruction, and may keep part of the boundary. This sort missed its lab check, of clean boundaries in metals. The median of three of our higher-energy boundaries stood for a polycrystal. The energies were measured hot, and ours are at 0 K. Works of separation are unchecked."], "members": [{"member": "Al", "r²SCAN": 1.62, "PBEsol": 1.81, "RPBE": 1.36}, {"member": "Cu", "r²SCAN": 2.9, "PBEsol": 3.05, "RPBE": 2.02}, {"member": "Ir", "r²SCAN": 4.59, "PBEsol": 4.84, "RPBE": 3.71}, {"member": "Rh", "r²SCAN": 3.88, "PBEsol": 4.23, "RPBE": 3.05}], "agreement": {"margin": 0.04, "all methods": {"on_each_member's_sign": {"agree": 4, "disagree": 0}, "on_each_pair's_order": {"agree": 6, "disagree": 0}}, "PBEsol against r²SCAN": {"on_each_member's_sign": {"agree": 4, "disagree": 0}, "on_each_pair's_order": {"agree": 6, "disagree": 0}, "mean_difference": 0.235, "mean_absolute_difference_as_percent_of_the_mean_size": 7.2, "mean_absolute_difference_in_changes_between_members_as_percent_of_their_mean_size": 6.7}, "RPBE against r²SCAN": {"on_each_member's_sign": {"agree": 4, "disagree": 0}, "on_each_pair's_order": {"agree": 6, "disagree": 0}, "mean_difference": -0.712, "mean_absolute_difference_as_percent_of_the_mean_size": 21.9, "mean_absolute_difference_in_changes_between_members_as_percent_of_their_mean_size": 19.3}}}, {"quantity": "the excess volume, in Å³/Å²", "methods_and_checks": ["DFT at 0 K in the DFT code, on the lowest form that a search with potentials found, but for any that was set aside. r²SCAN relaxed it, and PBEsol and RPBE are single points, scaled to their own bulk volumes. The parted faces keep the boundary's repeat, with no larger reconstruction, and may keep part of the boundary. This sort missed its lab check, of clean boundaries in metals. The median of three of our higher-energy boundaries stood for a polycrystal. The energies were measured hot, and ours are at 0 K. Works of separation are unchecked."], "members": [{"member": "Al", "r²SCAN": 0.41}, {"member": "Cu", "r²SCAN": 0.25}, {"member": "Ir", "r²SCAN": 0.36}, {"member": "Rh", "r²SCAN": 0.32}]}]}